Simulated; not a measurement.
{"formula": "Sc2Ti2O5S2", "space_group": "I4/mmm", "property": "effective masses", "method": {"name": "r²SCAN without spin–orbit coupling or phonons, as the bare bands' conductivity masses, averaged over each edge's carriers at 300 K", "program": "The DFT code and BoltzTraP2 26.3.1"}, "notes": ["A carrier's mass is the harmonic mean over directions.", "The distance to the next band is the least at one k-point, among the states within 0.1 eV of the edge.", "Values are capped at 50 mₑ. A heavier mass is only rough, and the interpolation's noise can make it far too light."], "caution": "Some of these results are doubtful; see the notes after them.", "structure": {"cell": {"a": 3.661, "c": 22.464}, "sites": [["Sc", "4e", 0, 0, 0.3312], ["Ti", "4e", 0, 0, 0.0803], ["O", "2a", 0, 0, 0], ["O", "8g", 0, 0.5, 0.1046], ["S", "4e", 0, 0, 0.2088]], "relaxed_in": "r²SCAN", "starting_structure": "a calculated one from the Alexandria database"}, "values": {"electron_mass_mₑ": 0.96, "electron_masses_by_direction_mₑ": {"in the ab plane": 0.64, "along c": "over 50"}, "electron_density_of_states_mass_mₑ": 2.2, "effective_density_of_conduction_states_at_300_K_per_cm3": 8.1e+19, "conduction_bottom_at": "Γ", "distance_to_the_next_conduction_band_eV": 0.02, "hole_mass_mₑ": 0.79, "hole_masses_by_direction_mₑ": {"in the ab plane": 0.52, "along c": "over 50"}, "hole_density_of_states_mass_mₑ": 2.4, "effective_density_of_valence_states_at_300_K_per_cm3": 9.5e+19, "valence_top_at": "Γ", "distance_to_the_next_valence_band_eV": 0.0}, "ground_state": {"method": "r²SCAN", "program": "dft", "energy_above_hull_meV_per_atom": 64, "magnetic_order": "none"}, "notes_on_the_results": {"notes": ["Electrons, whose edge lies at Γ: 0.64 mₑ in the ab plane and 2100 along c, with a harmonic mean of 0.96. Their density-of-states mass, with all bands and valleys, is 2.18 mₑ. At the edge's own wavevector, the next band lies 0.02 eV higher. Among the states within 0.1 eV of the edge, that vertical distance is no smaller.", "Holes, whose edge lies at Γ: 0.52 mₑ in the ab plane and 3200 along c, with a harmonic mean of 0.79. Their density-of-states mass, with all bands and valleys, is 2.43 mₑ. Two bands meet at the edge, to within 5 meV.", "The gap of these bands, 0.85 eV, is well under HSE06's with spin–orbit coupling, 1.56, so their edges may be other states than the real ones, or have other shapes.", "The remaining notes are on the crystal's structure and ground state.", "At its size, the gap in r²SCAN is typically 20 to 40% too narrow, by our tests, and can be under half the real one."], "on_the_method": {"known_error": "These bands' gap is far from HSE06's, which our tests don't cover, and a light band's mass can then be off by a factor of two or more."}}, "run_times": {"this_property": ["r²SCAN single point with band energies, 3 runs (11 atoms, 144 k-points): from 7 s (bands at 1 k-point) to 11 s (bands at 60 k-points) on 4 vCPUs (AMD EPYC), summing to 28 s.", "r²SCAN single point with band energies, 4 runs (11 atoms, 144 k-points): from 6 s (bands at 133 k-points) to 13 s (bands at 320 k-points) on 16 vCPUs (AMD EPYC), summing to 39 s.", "BoltzTraP2, band interpolation and Boltzmann transport (11 atoms, 5 bands, 379 irreducible k-points): 20 s on 4 vCPUs (AMD EPYC).", "Together these used 14 vCPU-minutes."]}}